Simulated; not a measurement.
{"material": "amorphous Zr₆₂Ti₃₈ oxide", "family": "optical oxide films and glasses", "design": {"base": "Zr", "second": "Ti", "second_percent": 38, "third": null, "third_percent": 0, "fourth": null, "fourth_percent": 0}, "nominal_atomic_percent": {"O": 66.67, "Ti": 12.67, "Zr": 20.67}, "method": "One cell of this glass, which learned potentials quenched from the melt and DFT then relaxed. One cell's values scatter about the glass's. Springs kept the hot anions from pairing. So fast a quench leaves more disorder than a real glass has, and the composition may really crystallise or unmix. VASP then calculated the cells in r²SCAN+rVV10 at one k-point, without spin. A learned potential proposes how the ions follow a strain or a field, and directions in which it slides are pinned. That can leave one cell's modulus a fifth too high. The moduli are Voigt's averages, an upper bound. Neighbours are counted within 1.32 times the cation's usual distance to its three nearest anions, and their means are over the cations. The mean bond length averages each kind of bond's median. The formation energy is from the elements' crystals and molecules, with no correction. The electrons' responses are plain r²SCAN's. The spectrum is of independent electrons on a finer mesh, with the empty bands raised by HSE06's shift. Tauc's line is fitted where α is 30,000 to 200,000 per cm, and no gap is given where it ends well below the cells' lowest transitions. The index is at 633 nm, from ε∞ in a finite field, with that spectrum's dispersion.", "check_against_measurements": {"summary": "Against measurements on dense films and bulk glasses of oxides and oxynitrides, this method's mean error, and its root-mean-square error in a change, were: density 1% low and 5% (45 cases); Young's modulus 18% low and 21% (29 cases); index 1% high and 3% (34 cases); dielectric constant κ 3% low and 37% (76 cases); Tauc gap 13% low and 23% (31 cases, and 1 with no value). Over amorphous materials of all sorts, they were 1% high and 2% for 50 bond lengths, and 1% high and 13% for 53 coordination numbers. No formation energy or thermal conductivity was compared.", "properties": {"density": {"bar": "met", "least_change_taken_as_resolved": "12%"}, "Young's modulus": {"bar": "missed, with an error in a change of 21% (23% among films), against a bar of 11% and 64% for predicting no change", "least_change_taken_as_resolved": "26%"}, "refractive index": {"bar": "missed, with an error in a change of 4.1% among films, against a bar of 3.5% and 19% for predicting no change", "least_change_taken_as_resolved": "7%"}, "dielectric constant κ": {"bar": "missed, with an error in a change of 37% (45% among films), against a bar of 15% and 90% for predicting no change", "least_change_taken_as_resolved": "57%"}, "Tauc gap": {"bar": "missed, with an error in a change of 23%, against a bar of 9% and 39% for predicting no change", "least_change_taken_as_resolved": "26%"}, "mean bond length": {"bar": "missed, with an error in a change of 2.7% among films, against a bar of 2% and 22% for predicting no change", "least_change_taken_as_resolved": "4%"}, "mean coordination number": {"bar": "missed, with an error in a change of 13% (15% among films), against a bar of 10% and 69% for predicting no change", "least_change_taken_as_resolved": "17%"}}}, "known_limit": "In the comparison with measurements, five of nine films with much La or Zr had a calculated κ of 1.6 to 1.8 times the measured one, though two of LaLuO₃ had a third too little. So a rise in κ that comes from adding either may not be real.", "atoms_in_the_cell": {"O": 66, "Ti": 12, "Zr": 21}, "density_g_per_cm3": 5.002, "youngs_modulus_gpa": 145.021, "mean_coordination": 6.424, "mean_bond_length_angstrom": 2.083, "formation_energy_ev_per_atom": -3.537, "bulk_modulus_gpa": 132.264, "shear_modulus_gpa": 55.046, "failures": [], "structure_from_the_learned_potential": {"cubic_cell_side_angstrom": 10.561, "positions_angstrom": {"O": [[6.101, 10.272, 2.456], [9.418, 9.215, 5.059], [5.677, 0.062, 7.184], [6.453, 6.804, 6.105], [9.829, 9.804, 9.996], [1.578, 7.859, 2.534], [8.959, 6.568, 6.638], [0.574, 1.712, 0.199], [2.701, 8.731, 8.713], [5.857, 6.184, 9.322], [0.26, 8.827, 7.706], [2.793, 7.037, 0.433], [8.684, 6.172, 9.293], [6.913, 4.859, 7.62], [9.567, 6.744, 1.581], [9.409, 3.123, 9.473], [1.353, 7.17, 5.078], [9.806, 1.44, 5.758], [7.896, 8.925, 1.391], [3.617, 1.758, 3.039], [10.509, 4.705, 2.39], [8.531, 1.388, 0.543], [5.509, 8.276, 7.966], [3.564, 4.934, 9.471], [9.352, 6.89, 4.11], [2.147, 10.232, 2.987], [8.235, 4.184, 1.481], [6.88, 6.23, 2.033], [1.692, 3.55, 8.339], [4.47, 4.117, 7.152], [2.27, 5.572, 3.08], [3.595, 8.464, 5.565], [0.332, 1.0, 8.039], [9.422, 2.1, 2.903], [9.989, 10.026, 2.53], [6.263, 0.081, 10.005], [6.878, 2.856, 6.058], [7.573, 8.316, 9.196], [2.03, 3.314, 1.565], [0.706, 4.786, 10.407], [4.825, 0.288, 4.919], [1.953, 4.371, 5.776], [1.315, 9.909, 5.546], [4.044, 0.238, 1.021], [3.432, 6.609, 7.473], [0.451, 7.537, 10.231], [1.772, 9.931, 0.408], [4.699, 3.067, 4.845], [4.179, 5.661, 4.775], [7.717, 9.028, 6.746], [10.07, 3.927, 6.841], [6.105, 2.293, 1.919], [7.027, 4.449, 3.828], [7.314, 1.19, 3.998], [9.394, 4.426, 4.442], [5.536, 2.378, 8.629], [4.99, 8.269, 0.497], [4.238, 7.957, 3.032], [8.33, 0.512, 8.243], [6.746, 8.411, 4.249], [5.878, 3.842, 0.028], [2.99, 1.524, 6.647], [1.626, 2.23, 4.552], [3.314, 2.171, 10.231], [4.546, 4.416, 2.374], [0.976, 6.08, 7.534]], "Ti": [[7.1, 6.818, 8.015], [8.204, 7.779, 5.306], [6.82, 9.902, 8.518], [5.548, 1.153, 3.311], [0.953, 9.125, 9.559], [8.76, 5.414, 2.793], [3.103, 6.9, 4.076], [2.698, 4.931, 7.38], [2.354, 3.718, 10.161], [5.582, 4.313, 8.806], [6.203, 4.343, 1.861], [9.647, 1.252, 9.528]], "Zr": [[0.484, 9.035, 3.786], [9.616, 10.238, 6.832], [8.502, 2.645, 4.794], [10.469, 5.668, 5.613], [3.08, 3.748, 3.7], [1.994, 8.077, 6.886], [6.227, 8.108, 2.173], [2.778, 0.578, 4.733], [2.298, 1.212, 1.368], [3.204, 8.827, 1.444], [5.965, 4.726, 5.566], [5.022, 1.937, 6.664], [1.004, 6.207, 1.421], [8.271, 0.367, 2.224], [10.064, 4.884, 8.685], [4.104, 7.228, 9.419], [8.992, 7.926, 10.56], [5.314, 1.689, 0.059], [5.52, 8.924, 5.953], [9.952, 3.107, 1.233], [0.987, 2.416, 6.593]]}}, "structure_relaxed_by_dft": {"cubic_cell_side_angstrom": 10.559, "positions_angstrom": {"O": [[6.051, 10.265, 2.47], [9.452, 9.175, 5.072], [5.633, 0.059, 7.225], [6.473, 6.8, 6.129], [9.82, 9.816, 9.984], [1.578, 7.87, 2.529], [8.956, 6.586, 6.681], [0.583, 1.708, 0.181], [2.694, 8.738, 8.71], [5.852, 6.166, 9.308], [0.258, 8.847, 7.699], [2.786, 7.045, 0.415], [8.647, 6.152, 9.346], [6.941, 4.822, 7.635], [9.576, 6.781, 1.608], [9.411, 3.144, 9.483], [1.355, 7.164, 5.079], [9.8, 1.452, 5.745], [7.859, 8.939, 1.365], [3.641, 1.738, 3.014], [10.517, 4.729, 2.399], [8.545, 1.403, 0.525], [5.535, 8.269, 7.976], [3.557, 4.92, 9.468], [9.342, 6.873, 4.135], [2.133, 10.243, 2.98], [8.255, 4.181, 1.494], [6.883, 6.212, 2.039], [1.694, 3.542, 8.336], [4.482, 4.131, 7.149], [2.282, 5.577, 3.062], [3.598, 8.465, 5.557], [0.323, 1.017, 8.029], [9.399, 2.097, 2.897], [9.933, 10.014, 2.532], [6.311, 0.067, 10.027], [6.855, 2.84, 6.062], [7.66, 8.331, 9.096], [1.953, 3.286, 1.597], [0.709, 4.793, 10.405], [4.828, 0.296, 4.943], [1.943, 4.389, 5.771], [1.321, 9.924, 5.545], [4.037, 0.205, 0.966], [3.427, 6.611, 7.463], [0.433, 7.538, 10.206], [1.74, 9.915, 0.429], [4.668, 3.063, 4.846], [4.198, 5.675, 4.77], [7.682, 9.119, 6.666], [10.065, 3.936, 6.854], [6.17, 2.258, 1.92], [7.018, 4.397, 3.834], [7.318, 1.151, 4.017], [9.397, 4.416, 4.456], [5.504, 2.369, 8.638], [5.001, 8.25, 0.495], [4.231, 7.951, 3.021], [8.327, 0.531, 8.237], [6.739, 8.384, 4.248], [5.929, 3.824, 0.028], [2.971, 1.535, 6.647], [1.626, 2.23, 4.541], [3.342, 2.213, 10.295], [4.559, 4.363, 2.35], [0.982, 6.073, 7.546]], "Ti": [[7.123, 6.784, 8.032], [8.203, 7.777, 5.323], [6.825, 9.908, 8.505], [5.544, 1.157, 3.342], [0.939, 9.137, 9.554], [8.786, 5.42, 2.788], [3.108, 6.901, 4.081], [2.69, 4.936, 7.383], [2.332, 3.71, 10.139], [5.602, 4.295, 8.812], [6.235, 4.315, 1.858], [9.62, 1.274, 9.511]], "Zr": [[0.481, 9.051, 3.764], [9.613, 10.253, 6.81], [8.479, 2.645, 4.787], [10.469, 5.664, 5.622], [3.067, 3.738, 3.665], [1.988, 8.096, 6.879], [6.221, 8.095, 2.188], [2.779, 0.583, 4.729], [2.295, 1.198, 1.35], [3.214, 8.834, 1.432], [5.952, 4.721, 5.568], [5.005, 1.933, 6.672], [1.017, 6.231, 1.413], [8.224, 0.382, 2.204], [10.039, 4.899, 8.69], [4.11, 7.23, 9.404], [8.984, 7.938, 0.003], [5.345, 1.665, 0.07], [5.53, 8.933, 5.956], [9.991, 3.104, 1.246], [0.979, 2.417, 6.583]]}}, "run_times": ["melt and quench on the learned potential PET-MAD-S 1.6 (with VASP's single points, to correct its pressure), 4 runs (99 to 102 atoms): 5,286 to 8,574 s each on 4 vCPUs (AMD EPYC).", "r²SCAN+rVV10 relaxation in VASP, 6 runs (99 to 102 atoms): 542 to 1,895 s each on 16 vCPUs (AMD EPYC, Intel Xeon).", "r²SCAN response to a field in VASP, 4 runs (102 atoms): 1,405 to 2,156 s each on 16 vCPUs (AMD EPYC, Intel Xeon).", "r²SCAN+rVV10 force constants in VASP, 4 runs (102 atoms): 438 to 1,216 s each on 16 vCPUs (AMD EPYC, Intel Xeon).", "r²SCAN+rVV10 elastic constants in VASP, 6 runs (99 to 102 atoms): 821 to 1,682 s each on 16 vCPUs (AMD EPYC, Intel Xeon).", "HSE06 levels in VASP, 4 runs (102 atoms): 192 to 439 s each on 16 vCPUs (AMD EPYC, Intel Xeon).", "r²SCAN optical spectrum in VASP, 4 runs (102 atoms): 630 to 1,370 s each on 16 vCPUs (AMD EPYC).", "melt and quench on the learned potential PET-MAD-S 1.6, 2 runs (102 atoms): 7,143 to 7,665 s each on 4 vCPUs (AMD EPYC)."]}